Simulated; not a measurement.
{"material": "VNi₂Ga on O-terminated diamond(001)", "family": "contacts to diamond", "design": {"semiconductor": "diamond", "face": "(001)", "contact": "VNi2Ga", "termination": "O"}, "name": "VNi₂Ga on O-terminated diamond(001)", "semiconductor": "diamond", "semiconductor_face": "(001)", "contact": "VNi2Ga", "contact_structure": "relaxed from COD 1522462", "contact_space_group": "Fm-3m", "spin": "none, so any magnetic order is left out", "terminating_element": "O", "segregated_element": null, "method": "Periodic cells of alternating semiconductor and contact, each with two interfaces and its own orientation of the contact, which takes the strain. The learned potential PET-MAD chose each cell's endings and arrangement. Our DFT code then relaxed all but the semiconductor's middle in r²SCAN (PAW, 480 eV). A barrier joins r²SCAN's Fermi level to the bulk's HSE06 band edges through the electrostatic potential in that middle, with spin–orbit coupling in the valence edge. It and the interface energy are means of the cell's two interfaces. The interface energy is against the bulk semiconductor and the strained contact, whose strain energy is the learned potential's, at the chemical potentials given, which are in the middle of any range that is left free, and against the pure element for any added atoms. That with no reservoir has each cell at the potentials that favour it least, of those that the two crystals allow. A relaxation has settled once its forces are under 0.12 eV/Å and the next step promises under 0.03 eV, or once they are under 0.35 eV/Å and two steps have gained under 0.03 eV.", "check_against_measurements": {"summary": "This method failed its comparison with measurements on such contacts. Against published hole barriers of 38 contacts on bare or terminated diamond, it was 0.62 eV off (root mean square), and 0.31 eV too high on average. The difference between two contacts or terminations was 0.66 eV off, which ties with the 0.67 eV of predicting none. Compounds and interface energies are unchecked. That comparison came before terminated faces were made to keep their order, and a rerun of most of those cases was no better. The calculated gap is 5.30 eV, against a measured 5.47 (as quoted by Baumann and Nemanich, Journal of Applied Physics 83, 2072, 1998). So these values are this method's, and aren't known to be a real contact's.", "properties": {}}, "notes": ["with one cell, the barrier is that of the arrangement found, and another search could give a different one", "the interface energy includes the added atoms' binding, against their own gas or crystal, so it can be negative", "every interface is clean and at 0 K; the search lets the outer 3 to 4 Å of each crystal mix, which for a reactive metal can take up most or all of the contact, as that may be only 11 Å thick", "the search is short and can miss the lowest arrangement, and the barriers have no image lowering or band bending", "the k-mesh is shifted to leave out the zone's centre, so states at a band's very edge aren't sampled; a negative barrier means that the Fermi level lies in the band, and its size is rough", "VASP supplied the band edges' small steps from the k-mesh to the true extrema, and the spin–orbit shift", "each face has one terminating atom for each of its outer atoms, and the search favoured arrangements that keep that layer on it under the contact"], "electron_barrier_eV": 3.05, "hole_barrier_eV": 2.25, "hse06_band_gap_eV": 5.3, "interface_energy_J_per_m2": -1.82, "interface_energy_with_no_reservoir_J_per_m2": -1.61, "values_are": "means over the cells", "cells_without_a_result": 0, "barrier_standard_error_eV": 0.52, "barrier_standard_error_is": "from the 0.52 eV by which such a contact's cells usually scatter", "chemical_potentials_against_the_elements_eV": {"C": 0.0, "V": -0.41, "Ni": -0.2, "Ga": -0.41}, "cells": [{"contact_face": "(100)", "contact_strains_percent": [-1.9, -1.9], "area_angstrom2": 31.7, "formula": "C90Ga10Ni16O10V10", "electron_barrier_eV": 3.05, "hole_barrier_eV": 2.25, "interface_energy_J_per_m2": -1.82, "k_mesh": [6, 6, 1], "largest_force_eV_per_angstrom": 0.243, "relaxation_settled": true, "thickest_mixed_layer_angstrom": 0.0, "contact_atoms": 36, "contact_atoms_over_3.6_angstrom_from_the_semiconductors": 28, "structure_from_the_learned_potential": {"lattice_angstrom": [[2.518, 5.035, 0.0], [-5.035, 2.518, 0.0], [1.251, -1.427, 32.686]], "species": ["V", "V", "Ga", "Ga", "Ni", "Ni", "Ni", "Ni", "Ga", "Ga", "V", "V", "O", "O", "O", "O", "O", "C", "C", "C", "C", "C", "C", "C", "C", "C", "C", "C", "C", "C", "C", "C", "C", "C", "C", "C", "C", "C", "C", "C", "C", "C", "C", "C", "C", "C", "C", "C", "C", "C", "C", "C", "C", "C", "C", "C", "C", "C", "C", "C", "C", "C", "C", "C", "C", "C", "C", "C", "C", "C", "C", "C", "C", "C", "C", "C", "C", "C", "C", "C", "C", "C", "C", "C", "C", "C", "C", "C", "C", "C", "C", "C", "C", "C", "C", "C", "C", "C", "C", "C", "C", "C", "C", "C", "C", "C", "C", "O", "O", "O", "O", "O", "V", "V", "Ga", "Ga", "Ni", "Ni", "Ni", "Ni", "Ga", "V", "Ga", "V", "Ni", "Ni", "Ni", "Ni", "V", "V", "Ga", "Ga", "Ni", "Ni", "Ni", "Ni"], "cartesian_positions_angstrom": [[-1.796, 3.922, -13.825], [1.886, 5.222, -13.807], [-0.605, 6.436, -13.815], [0.591, 2.721, -13.758], [-3.695, 3.377, -12.403], [-2.548, 5.857, -12.394], [-1.295, 1.928, -12.294], [0.201, 4.668, -12.189], [-1.83, 4.049, -11.135], [-0.184, 0.026, -10.818], [0.352, 2.667, -10.744], [-2.561, 1.331, -10.294], [1.148, 5.117, -9.287], [-1.253, 2.504, -9.294], [-3.783, 2.522, -9.298], [-3.753, 5.074, -9.222], [-1.285, 5.21, -9.167], [1.243, 5.493, -7.964], [-3.767, 2.936, -7.987], [-1.258, 2.118, -7.954], [-1.261, 5.056, -7.94], [-3.764, 4.602, -7.96], [0.0, 5.097, -7.141], [-0.007, 0.077, -7.155], [-2.519, 4.967, -7.136], [-2.523, 2.517, -7.129], [0.01, 2.439, -7.129], [-2.539, 6.309, -6.292], [0.022, 3.764, -6.288], [-0.057, 6.32, -6.207], [-2.464, 3.75, -6.204], [0.0, 1.254, -6.17], [1.259, 3.776, -5.375], [-1.284, 6.3, -5.349], [-1.233, 3.774, -5.344], [-3.765, 3.768, -5.319], [-1.273, 1.262, -5.322], [1.252, 5.031, -4.458], [-3.772, 5.039, -4.457], [-1.26, 5.038, -4.454], [-1.255, 2.519, -4.443], [-3.778, 2.511, -4.441], [0.0, 5.036, -3.561], [-2.518, 2.518, -3.561], [-2.518, 5.036, -3.561], [0.0, 0.0, -3.561], [0.0, 2.518, -3.561], [0.0, 6.294, -2.67], [-2.518, 3.777, -2.67], [-2.518, 6.294, -2.67], [0.0, 1.259, -2.67], [0.0, 3.777, -2.67], [1.259, 3.777, -1.78], [-1.259, 1.259, -1.78], [-1.259, 3.777, -1.78], [-1.259, 6.294, -1.78], [-3.777, 3.777, -1.78], [1.259, 5.036, -0.89], [-1.259, 2.518, -0.89], [-1.259, 5.036, -0.89], [-3.777, 2.518, -0.89], [1.259, 2.518, -0.89], [-2.518, 5.036, 0.0], [0.0, 0.0, 0.0], [0.0, 2.518, 0.0], [0.0, 5.036, 0.0], [-2.518, 2.518, 0.0], [-2.518, 6.294, 0.89], [0.0, 1.259, 0.89], [0.0, 3.777, 0.89], [-2.518, 1.259, 0.89], [-2.518, 3.777, 0.89], [-1.259, 3.777, 1.78], [-1.259, 6.294, 1.78], [-3.777, 3.777, 1.78], [1.259, 3.777, 1.78], [-1.259, 1.259, 1.78], [-1.259, 5.036, 2.67], [-3.777, 2.518, 2.67], [1.259, 2.518, 2.67], [1.259, 5.036, 2.67], [-1.259, 2.518, 2.67], [0.0, 2.518, 3.561], [0.0, 5.036, 3.561], [-2.518, 2.518, 3.561], [-2.518, 5.036, 3.561], [0.0, 0.0, 3.561], [-2.522, 6.289, 4.424], [-2.501, 1.262, 4.433], [-0.027, 3.773, 4.437], [0.021, 1.266, 4.468], [-2.53, 3.776, 4.479], [1.217, 3.771, 5.277], [-1.232, 6.298, 5.284], [-1.223, 1.251, 5.336], [-1.295, 3.791, 5.371], [-3.764, 3.784, 5.416], [1.271, 4.995, 6.147], [-1.283, 5.098, 6.228], [-3.774, 2.463, 6.239], [-1.251, 2.502, 6.256], [1.252, 2.588, 6.282], [-2.53, 7.17, 6.99], [0.001, 5.033, 6.993], [-2.536, 5.604, 7.099], [-2.5, 2.404, 7.14], [0.005, 2.642, 7.173], [0.002, 3.922, 7.839], [0.098, 6.087, 7.882], [-2.463, 3.252, 8.116], [0.019, 1.832, 8.313], [-2.634, 5.53, 8.549], [1.938, 5.093, 8.935], [-3.49, 3.766, 9.588], [-1.5, 6.138, 10.153], [-0.589, 2.682, 10.27], [0.051, 0.597, 11.435], [1.39, 3.161, 11.434], [-2.424, 1.992, 11.57], [-1.341, 4.386, 11.632], [0.67, 5.022, 12.91], [-1.893, 6.328, 12.973], [-3.188, 3.795, 13.014], [-0.548, 2.482, 12.987], [-1.221, 4.4, 14.354], [-0.018, 0.606, 14.521], [1.294, 3.192, 14.505], [-2.464, 1.874, 14.372], [0.614, 5.052, 15.946], [-3.096, 3.76, 15.911], [-1.804, 6.269, 15.928], [-0.634, 2.54, 15.927], [-2.481, 1.935, 17.496], [1.308, 3.14, 17.333], [0.027, 0.622, 17.352], [-1.282, 4.379, 17.498]]}, "structure_relaxed_in_r2scan": {"lattice_angstrom": [[2.518, 5.035, 0.0], [-5.035, 2.518, 0.0], [1.349, -1.376, 32.791]], "species": ["V", "V", "Ga", "Ga", "Ni", "Ni", "Ni", "Ni", "Ga", "Ga", "V", "V", "O", "O", "O", "O", "O", "C", "C", "C", "C", "C", "C", "C", "C", "C", "C", "C", "C", "C", "C", "C", "C", "C", "C", "C", "C", "C", "C", "C", "C", "C", "C", "C", "C", "C", "C", "C", "C", "C", "C", "C", "C", "C", "C", "C", "C", "C", "C", "C", "C", "C", "C", "C", "C", "C", "C", "C", "C", "C", "C", "C", "C", "C", "C", "C", "C", "C", "C", "C", "C", "C", "C", "C", "C", "C", "C", "C", "C", "C", "C", "C", "C", "C", "C", "C", "C", "C", "C", "C", "C", "C", "C", "C", "C", "C", "C", "O", "O", "O", "O", "O", "V", "V", "Ga", "Ga", "Ni", "Ni", "Ni", "Ni", "Ga", "V", "Ga", "V", "Ni", "Ni", "Ni", "Ni", "V", "V", "Ga", "Ga", "Ni", "Ni", "Ni", "Ni"], "cartesian_positions_angstrom": [[-1.875, 3.861, -13.881], [1.806, 5.174, -13.836], [-0.679, 6.372, -13.836], [0.483, 2.673, -13.787], [-3.73, 3.346, -12.425], [-2.61, 5.768, -12.418], [-1.376, 1.884, -12.261], [0.172, 4.604, -12.142], [-1.887, 3.992, -11.093], [-0.207, -0.068, -10.842], [0.376, 2.583, -10.772], [-2.562, 1.301, -10.292], [1.153, 5.096, -9.266], [-1.247, 2.483, -9.293], [-3.796, 2.511, -9.263], [-3.747, 5.06, -9.224], [-1.293, 5.126, -9.199], [1.251, 5.489, -7.957], [-3.77, 2.916, -7.97], [-1.248, 2.116, -7.953], [-1.262, 5.04, -7.954], [-3.768, 4.61, -7.961], [0.0, 5.097, -7.143], [-0.007, 0.079, -7.141], [-2.515, 4.974, -7.141], [-2.512, 2.522, -7.124], [0.014, 2.443, -7.129], [-2.534, 6.309, -6.29], [0.022, 3.767, -6.29], [-0.049, 6.314, -6.205], [-2.464, 3.76, -6.203], [-0.002, 1.258, -6.163], [1.261, 3.775, -5.376], [-1.282, 6.296, -5.347], [-1.229, 3.776, -5.345], [-3.764, 3.767, -5.32], [-1.273, 1.264, -5.315], [1.253, 5.031, -4.455], [-3.77, 5.034, -4.456], [-1.259, 5.036, -4.452], [-1.254, 2.521, -4.443], [-3.781, 2.512, -4.444], [0.0, 5.036, -3.561], [-2.518, 2.518, -3.561], [-2.518, 5.036, -3.561], [0.0, 0.0, -3.561], [0.0, 2.518, -3.561], [0.0, 6.294, -2.67], [-2.518, 3.777, -2.67], [-2.518, 6.294, -2.67], [0.0, 1.259, -2.67], [0.0, 3.777, -2.67], [1.259, 3.777, -1.78], [-1.259, 1.259, -1.78], [-1.259, 3.777, -1.78], [-1.259, 6.294, -1.78], [-3.777, 3.777, -1.78], [1.259, 5.036, -0.89], [-1.259, 2.518, -0.89], [-1.259, 5.036, -0.89], [-3.777, 2.518, -0.89], [1.259, 2.518, -0.89], [-2.518, 5.036, 0.0], [0.0, 0.0, 0.0], [0.0, 2.518, 0.0], [0.0, 5.036, 0.0], [-2.518, 2.518, 0.0], [-2.518, 6.294, 0.89], [0.0, 1.259, 0.89], [0.0, 3.777, 0.89], [-2.518, 1.259, 0.89], [-2.518, 3.777, 0.89], [-1.259, 3.777, 1.78], [-1.259, 6.294, 1.78], [-3.777, 3.777, 1.78], [1.259, 3.777, 1.78], [-1.259, 1.259, 1.78], [-1.259, 5.036, 2.67], [-3.777, 2.518, 2.67], [1.259, 2.518, 2.67], [1.259, 5.036, 2.67], [-1.259, 2.518, 2.67], [0.0, 2.518, 3.561], [0.0, 5.036, 3.561], [-2.518, 2.518, 3.561], [-2.518, 5.036, 3.561], [0.0, 0.0, 3.561], [-2.516, 6.288, 4.427], [-2.5, 1.261, 4.432], [-0.019, 3.774, 4.441], [0.016, 1.267, 4.472], [-2.527, 3.776, 4.479], [1.225, 3.767, 5.288], [-1.231, 6.299, 5.288], [-1.226, 1.256, 5.342], [-1.291, 3.784, 5.372], [-3.765, 3.785, 5.412], [1.268, 4.999, 6.155], [-1.285, 5.096, 6.229], [-3.784, 2.465, 6.234], [-1.247, 2.504, 6.271], [1.266, 2.582, 6.302], [-2.531, 7.171, 7.005], [-0.003, 5.048, 6.994], [-2.524, 5.603, 7.117], [-2.512, 2.395, 7.13], [0.01, 2.652, 7.2], [0.006, 3.946, 7.849], [0.077, 6.129, 7.858], [-2.5, 3.295, 8.067], [0.01, 1.855, 8.344], [-2.617, 5.537, 8.559], [1.958, 5.066, 8.971], [-3.403, 3.748, 9.627], [-1.457, 6.157, 10.167], [-0.525, 2.694, 10.208], [0.079, 0.591, 11.417], [1.454, 3.173, 11.425], [-2.366, 2.028, 11.521], [-1.352, 4.361, 11.605], [0.683, 5.022, 12.894], [-1.864, 6.331, 12.977], [-3.184, 3.79, 13.028], [-0.525, 2.472, 12.984], [-1.204, 4.387, 14.347], [-0.012, 0.598, 14.548], [1.307, 3.2, 14.528], [-2.426, 1.874, 14.387], [0.636, 5.046, 15.969], [-3.078, 3.756, 15.952], [-1.773, 6.257, 15.962], [-0.618, 2.549, 15.964], [-2.459, 1.942, 17.57], [1.338, 3.14, 17.392], [0.002, 0.611, 17.393], [-1.288, 4.36, 17.577]]}}], "notes_on_the_results": {"notes": ["the search could add or remove atoms at the chemical potentials given, as if from a reservoir, and the interface energy includes what that gained; had the two crystals been their only source, with pure elements left over, the same cells would give −1.61 J/m², or less if those elements reacted in turn"]}, "run_times": ["structure search with the learned potential PET-MAD (136 atoms): 958 s on 16 vCPUs (AMD EPYC).", "r²SCAN relaxation in our DFT code (136 atoms): 151 s on 16 vCPUs (Intel Xeon).", "r²SCAN single point in our DFT code (136 atoms): 1,183 s on 16 vCPUs (Intel Xeon)."]}